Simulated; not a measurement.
{"material": "P4/mmm CuAu(001) on P4₁2₁2 Ti₅Si₄(001)", "family": "joints between two conductors", "design": {"substrate": "Ti5Si4", "film": "CuAu", "fit": 1}, "method": "One abrupt interface between two stoichiometric slabs in vacuum, at 0 K, with the film strained to the substrate. Indices are on the axes of each space group's standard setting. Each crystal was relaxed beforehand in r²SCAN+rVV10 in VASP. The learned potential PET-MAD ranked its faces and endings, and with D3 chose the arrangement, and but for magnetic metals and some other magnets set the film's thinning and inner displacements and each slab's far face, which DFT holds as they are. r²SCAN+rVV10 in our DFT code (PAW, 480 eV, dipole correction) relaxed up to 6 Å on each side of the interface, and the same atoms of each slab alone, for up to three pairs of endings. The values are those of the pair with the highest work of separation less the cost of its two cuts, which is the potential's less what the bare slabs gain in DFT.", "check_against_measurements": {"summary": "The works were compared with published values for 30 pairs. The 6 pairs of solid elements, whose values rest on estimated surface energies, were 0.27 J/m² off (root mean square), but the 24 of a metal on a carbide, nitride or boride, mostly measured as liquid drops and then raised by 28% (the median by which the solid metals' calculated surface energies exceed their liquids' measured surface tensions), were 1.3 J/m² too high on average, and their differences hardly beat predicting none (1.15 against 1.26 J/m²). The work functions of 41 faces, nearly all of elements, were 0.31 eV off, and 0.11 eV too low on average. Works between other compounds, and the distance, are unchecked. About a fifth of the library was added after this comparison: most of its magnets, ordered alloys and semimetals, every crystal of over 24 atoms, and those with Pr, Nd or a noble gas.", "properties": {"work of separation": {"bar": "missed, with an error in a change of 1.18 J/m², against a bar of 0.45 and 1.44 for predicting no change", "least_change_taken_as_resolved": "1.45 J/m²"}, "contact potential": {"bar": "missed, with an error in a change of 0.41 eV, against a bar of 0.30 and 0.82 for predicting no change", "least_change_taken_as_resolved": "0.45 eV"}}}, "warnings": ["Only those faces of Ti₅Si₄ that have small cells were tried, so it may have one of lower energy.", "Nothing tests how far the two crystals would react in time, or whether this interface could be grown. Other faces, endings or oxygen contents can give very different values."], "caution": "Some of these results are doubtful; see the notes after them.", "substrate": {"formula": "Ti5Si4", "space_group": "P4_12_12", "face": "(001)", "cells_in_the_ending": 1, "outer_planes_before_relaxing": "Ti, Ti at 0.4 Å, Si₂ at 0.9 Å, Ti₂ at 1.5 Å", "on_the_relaxed_bare_face": "each element's outermost atom lies at a depth of 0.0 Å for Ti and 0.4 Å for Si", "bare_work_function_eV": 3.6}, "film": {"formula": "CuAu", "space_group": "P4/mmm", "face": "(001)", "cells_in_the_ending": 1, "outer_planes_before_relaxing": "Cu, Au at 1.7 Å", "on_the_relaxed_bare_face": "each element's outermost atom lies at a depth of 0.0 Å for Cu and 1.5 Å for Au", "note": "The lattice lengths are the unstrained crystal's, and the bare levels the strained film's.", "bare_work_function_eV": 4.3}, "fit": "5 cells of CuAu(001) on 1 of Ti₅Si₄(001), with [2-10] along [100], in 44.6 Å² and 76 atoms; the film is strained by +3.1% and +3.1% in the plane and −6.3% along its normal", "values": {"work_of_separation_J_per_m2": 3.91, "shortest_distance_across_A": 2.29, "contact_potential_eV": 0.7}, "standard_errors": {}, "definitions": {"work_of_separation_J_per_m2": "The energy to part the interface into two relaxed slabs, with the film still strained.", "shortest_distance_across_A": "The shortest distance between an atom of the substrate and one of the film.", "contact_potential_eV": "The film's work function less the substrate's, on the bare faces that join."}, "search": ["the learned potential PET-MAD, with D3's dispersion, relaxed 96 placings of 6 pairs of endings, and has a work of separation of 4.27 J/m² for this one", "Ti₅Si₄ ends, before relaxing and in one cell of its face, in Ti, Ti at 0.4 Å, Si₂ at 0.9 Å, Ti₂ at 1.5 Å", "CuAu ends, before relaxing and in one cell of its face, in Cu, Au at 1.7 Å"], "other_endings": ["in the same DFT with Ti₅Si₄ ending in Ti, Si₂ at 0.5 Å, Ti₂ at 1.1 Å, Si₂ at 1.8 Å, which ranks 0.21 J/m² behind: contact potential −0.10 eV and work of separation 3.69 J/m², with a bare work function of 4.41 eV for Ti₅Si₄ and Cu–Si nearest across (its joined cell's furthest atom, of Cu, moved 1.60 Å; less sure, for a rearranged joined cell)", "in the same DFT with Ti₅Si₄ ending in Si, Ti at 0.4 Å, Ti at 0.8 Å, Ti at 1.2 Å (the cut goes through a plane of Si₂, and leaves it partly filled, with Si), which ranks 0.34 J/m² behind: contact potential +0.28 eV and work of separation 3.71 J/m², with a bare work function of 4.03 eV for Ti₅Si₄ and Cu–Si nearest across (its joined cell's furthest atom, of Cu, moved 1.13 Å)"], "bonding": "shortest distance across 2.29 Å (Cu–Si, the film's atom first); contacts within 1.17 times their covalent radii and 0.7 Å of both atoms' shortest: Cu–Si 15.7 per nm² at 2.29–2.77 Å, Cu–Ti 33.6 per nm² at 2.55–2.92 Å, Au–Ti 6.7 per nm² at 2.76–3.00 Å", "structure": {"cell_A": [[6.679, 0.0, 0.0], [0.0, 6.679, 0.0], [0.0, 0.0, 38.4]], "symbols": "Ti Si Si Ti Ti Si Si Ti Ti Ti Si Si Ti Ti Si Si Ti Ti Ti Si Si Ti Ti Si Si Ti Ti Ti Si Si Ti Ti Si Si Ti Ti Au Cu Au Cu Au Cu Au Cu Au Cu Au Cu Au Cu Au Cu Au Cu Au Cu Au Cu Au Cu Au Cu Au Cu Au Cu Au Cu Au Cu Au Cu Au Cu Au Cu", "substrate_atoms": 36, "positions_from_the_learned_potential_A": [[3.33, 1.01, 7.47], [5.16, 2.88, 7.38], [1.51, 5.89, 7.76], [6.63, 1.05, 8.23], [3.36, 4.35, 8.29], [1.94, 2.44, 8.94], [4.74, 6.33, 9.01], [6.65, 4.37, 9.28], [4.48, 2.19, 9.8], [2.34, 0.05, 10.24], [0.28, 2.02, 10.56], [4.31, 4.7, 10.7], [2.36, 3.32, 11.3], [5.69, 0.03, 11.35], [0.94, 5.3, 11.87], [3.65, 1.34, 12.07], [5.65, 3.32, 12.43], [1.14, 1.14, 12.82], [3.32, 5.65, 13.21], [1.33, 3.65, 13.6], [5.31, 0.95, 13.76], [0.03, 5.69, 14.3], [3.32, 2.36, 14.36], [4.72, 4.29, 14.92], [2.02, 0.29, 15.08], [0.02, 2.32, 15.45], [2.2, 4.5, 15.88], [4.4, 6.63, 16.25], [6.34, 4.74, 16.64], [2.37, 1.98, 16.69], [4.35, 3.34, 17.31], [1.06, 6.61, 17.44], [5.79, 1.42, 17.93], [3.09, 5.25, 18.25], [1.01, 3.42, 18.29], [5.58, 5.69, 19.03], [5.04, 2.09, 31.02], [5.71, 4.09, 29.46], [5.05, 2.09, 27.82], [5.71, 4.09, 26.22], [5.04, 2.09, 24.62], [5.68, 4.08, 23.03], [5.0, 1.98, 21.64], [5.49, 3.2, 19.58], [6.38, 6.09, 31.02], [0.37, 1.42, 29.46], [6.38, 6.1, 27.82], [0.37, 1.42, 26.22], [6.38, 6.1, 24.62], [0.49, 1.48, 23.01], [6.37, 6.13, 21.61], [0.48, 1.22, 19.81], [2.37, 0.75, 31.02], [3.04, 2.75, 29.46], [2.37, 0.75, 27.82], [3.04, 2.76, 26.22], [2.37, 0.75, 24.62], [2.95, 2.91, 22.91], [2.51, 0.82, 21.33], [3.03, 2.99, 19.83], [3.71, 4.76, 31.02], [4.37, 0.08, 29.46], [3.71, 4.76, 27.82], [4.38, 0.08, 26.22], [3.71, 4.76, 24.62], [4.3, 0.0, 23.09], [3.89, 4.94, 21.17], [3.44, 0.94, 18.62], [1.03, 3.42, 31.02], [1.7, 5.43, 29.46], [1.04, 3.42, 27.82], [1.71, 5.43, 26.22], [1.04, 3.42, 24.62], [1.81, 5.39, 22.92], [0.88, 3.43, 21.25], [1.52, 5.55, 19.89]], "relaxed_positions_A": [[3.33, 1.01, 7.47], [5.16, 2.88, 7.38], [1.51, 5.89, 7.76], [6.63, 1.05, 8.23], [3.36, 4.35, 8.29], [1.94, 2.44, 8.94], [4.74, 6.33, 9.01], [6.65, 4.37, 9.28], [4.48, 2.19, 9.8], [2.34, 0.05, 10.24], [0.28, 2.02, 10.56], [4.31, 4.7, 10.7], [2.36, 3.32, 11.3], [5.69, 0.03, 11.35], [0.94, 5.3, 11.87], [3.65, 1.34, 12.07], [5.65, 3.32, 12.43], [1.14, 1.14, 12.82], [3.32, 5.65, 13.21], [1.33, 3.65, 13.6], [5.31, 0.95, 13.77], [0.02, 5.69, 14.31], [3.32, 2.35, 14.37], [4.71, 4.3, 14.92], [2.02, 0.28, 15.08], [0.02, 2.33, 15.47], [2.2, 4.48, 15.89], [4.39, 6.64, 16.27], [6.31, 4.74, 16.65], [2.37, 1.96, 16.71], [4.35, 3.32, 17.32], [1.06, 6.6, 17.45], [5.79, 1.41, 17.94], [3.09, 5.24, 18.27], [1.0, 3.43, 18.29], [5.58, 5.69, 19.05], [5.04, 2.1, 31.07], [5.71, 4.1, 29.51], [5.04, 2.1, 27.87], [5.71, 4.1, 26.28], [5.04, 2.1, 24.67], [5.67, 4.09, 23.08], [5.0, 1.99, 21.7], [5.47, 3.19, 19.61], [6.37, 6.11, 31.07], [0.36, 1.43, 29.51], [6.38, 6.11, 27.87], [0.36, 1.43, 26.28], [6.37, 6.11, 24.67], [0.49, 1.49, 23.07], [6.39, 6.13, 21.65], [0.46, 1.22, 19.86], [2.36, 0.76, 31.07], [3.03, 2.77, 29.51], [2.37, 0.76, 27.87], [3.04, 2.77, 26.28], [2.37, 0.76, 24.67], [2.93, 2.93, 22.96], [2.5, 0.83, 21.37], [3.02, 3.0, 19.89], [3.7, 4.77, 31.07], [4.37, 0.09, 29.51], [3.7, 4.77, 27.87], [4.37, 0.1, 26.28], [3.7, 4.77, 24.67], [4.31, 0.02, 23.14], [3.89, 4.95, 21.22], [3.42, 0.94, 18.65], [1.03, 3.43, 31.07], [1.7, 5.44, 29.51], [1.03, 3.44, 27.87], [1.7, 5.44, 26.28], [1.03, 3.44, 24.67], [1.82, 5.39, 22.98], [0.86, 3.45, 21.29], [1.54, 5.57, 19.92]], "largest_force_eV_per_A": 0.015}, "notes_on_the_results": {"warnings": ["The joined cell has rearranged, moving an atom of Cu in CuAu by 1.8 Å, and another search could end elsewhere.", "The calculated cell of CuAu differs in shape from its measured one by over 5%, so the fit and the strains may not be the real crystal's."]}, "run_times": ["structure search with the learned potential PET-MAD and D3 (76 atoms): 174 s on 16 vCPUs (Intel Xeon).", "r²SCAN+rVV10 relaxation of a slab in our DFT code, 7 runs (36 to 76 atoms): 49 to 293 s each on 16 vCPUs (AMD EPYC, Intel Xeon).", "r²SCAN+rVV10 single point of a slab in our DFT code, 7 runs (36 to 76 atoms): 28 to 265 s each on 16 vCPUs (AMD EPYC, Intel Xeon)."]}